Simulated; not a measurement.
{"formula": "BaCa(CO3)2", "space_group": "P2_1/m", "property": "orbital make-up of the electronic states", "method": {"name": "r²SCAN, with Löwdin's projections of the states", "program": "our DFT code", "known_error": "In our tests on 61 crystals, our DFT code and VASP agreed within 0.05 eV on a centre and 1 point on a share nine times in ten, but another choice of orbitals often changes a share by 10 to 60% of itself, and typically moves a centre by 0.1 eV, or by 0.3 for an early metal's d and 0.7 for a metal's p."}, "notes": ["Our DFT code projects the states on free atoms' orbitals, made orthogonal by Löwdin's method, and our own script averages over energy, so counts and shares are approximate.", "A shell's centre is the mean energy of the middle 80% of its filled states, over all its element's atoms, and its marks are the means around their 10% and 90% points. Its count includes its share of the bonds, so a formally empty shell has one too.", "What a shell has below the lowest energy that is counted, as in the 2s bands of N, O and F, is left out, so its count can be short.", "Energies are from the valence-band top, and states are counted down to −12 eV, or −17 for Ba 5p. A shell may have gaps between its marks, so its centre is a mean and needn't be a level. Weight in a distant band can pull a mark far out, and the centre too.", "The shares of the highest filled and the lowest empty state are means over any states that are degenerate with them. Those within 0.3 eV can differ, since a flatter band nearby can outweigh that state.", "The rest of the states lies in shells that aren't named, such as most elements' outer s, or in no orbital, as between the atoms. Most metals' empty p shells aren't projected on, so their neighbours' counts and shares take in part of that weight.", "The empty d shells of Ba and Ca are projected on for the shares, and not for the counts.", "The d shells of Ba and Ca are wide enough to take in part of the neighbours' states, so their weight in the filled states can be too high.", "These states are calculated without spin–orbit coupling, which would split Ba 5p.", "The remaining notes are on the crystal's structure and ground state.", "The gap in r²SCAN is typically 20 to 30% too narrow, by our tests."], "structure": {"cell": {"a": 6.541, "b": 5.249, "c": 8.093, "beta": 106.22}, "sites": [["Ba", "2e", 0.2102, 0.25, 0.3518], ["Ca", "2e", 0.3038, 0.25, 0.8767], ["C", "2e", 0.7478, 0.25, 0.399], ["C", "2e", 0.7531, 0.25, 0.8854], ["O", "2e", 0.6402, 0.25, 0.5086], ["O", "2e", 0.9374, 0.25, 0.8638], ["O", "4f", 0.1923, 0.5382, 0.6538], ["O", "4f", 0.3475, 0.5394, 0.1063]], "relaxed_in": "r²SCAN", "starting_structure": "a calculated one from the Materials Project"}, "values": {"filled_shells": {"Ba 5p": {"electrons_per_atom": 6.0, "centre_eV": -10.73, "lower_mark_eV": -10.8, "upper_mark_eV": -9.6}, "C 2p": {"electrons_per_atom": 1.4, "centre_eV": -5.97, "lower_mark_eV": -6.5, "upper_mark_eV": -5.5}, "O 2p": {"electrons_per_atom": 4.9, "centre_eV": -3.16, "lower_mark_eV": -7.0, "upper_mark_eV": -0.8}}, "shares_within_0.3_eV_of_the_valence_band_top_percent": {"O 2p": 98, "Ba 5d": 1, "the rest": 1}, "shares_within_0.3_eV_of_the_conduction_band_bottom_percent": {"C 2p": 39, "O 2p": 22, "Ba 5d": 17, "Ca 3d": 12, "the rest": 10}, "shares_of_the_highest_filled_state_percent": {"O 2p": 99, "the rest": 1}, "shares_of_the_lowest_empty_state_percent": {"C 2p": 41, "Ca 3d": 25, "O 2p": 20, "Ba 5d": 6, "the rest": 7}}, "ground_state": {"method": "r²SCAN", "program": "our DFT code", "energy_above_hull_meV_per_atom": 0, "magnetic_order": "none"}, "notes_on_the_results": {"notes": ["The highest energy at which Ba 5p holds most of the states is −10.58 eV, and the next band begins 2.10 eV above that.", "The remaining notes are on the crystal's structure and ground state.", "The crystal's relaxation began in space group P2_1 with 20 atoms in the primitive cell, and ended within 0.03 Å of the higher symmetry of space group P2_1/m."]}, "run_times": {"this_property": ["Our DFT code, r²SCAN single point with density of states, 2 runs (20 atoms, 80 k-points, 693-point k-mesh for the density of states): 23 to 24 s each on 16 vCPUs (AMD EPYC).", "Of these, the runs added for the analysis of the shells (methods run: r²SCAN) used 6.4 vCPU-minutes.", "Of these, the runs added for the analysis of the band edges (methods run: r²SCAN) used 6.1 vCPU-minutes.", "A calculation may also rest on runs that weren't added for it."]}}